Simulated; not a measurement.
{"formula": "MgZrPt2Sb2", "space_group": "I-42d", "property": "Seebeck coefficient against doping and temperature", "of": {"carriers": "holes"}, "method": {"name": "Boltzmann equation at a constant relaxation time, on r²SCAN's bands with spin–orbit coupling", "program": "The DFT code and BoltzTraP2 26.3.1", "known_error": "In our tests on 18 doped crystals with gaps under 1 eV in r²SCAN, it missed 76 measured coefficients by 24 μV/K in the median, and nine in ten by under 100."}, "notes": ["BoltzTraP2 interpolated the bands from 107 k-points that symmetry leaves distinct, and misses further points near the edges by about 3 meV.", "In an intermetallic compound of a transition metal, HSE06 can make the gap far too wide.", "Each mass is that of one parabolic band with as many holes and the same conductivity or Seebeck coefficient. Those are of the holes alone, and count the undoped crystal's own among them.", "The values without an axis are for grains of all orientations side by side.", "While one sign of carrier conducts, the coefficient depends on how the relaxation time changes with energy, and not on its length. The second set of values has scattering in proportion to the density of states, which in doped crystals missed measurements by more, nearly always falling short, and sometimes had the wrong sign.", "Doping only moves the Fermi level in the static crystal's bands, which is crude at 10²¹ per cm³. Phonon drag and polarons are left out, and whether the crystal can be so doped or so heated isn't calculated.", "The remaining notes are on the crystal's structure and ground state.", "The ground state's two gaps alone don't show whether spin–orbit coupling has inverted the bands.", "With spin–orbit coupling a gap in r²SCAN is usually too narrow, unless the bands are inverted, so it needn't be nearer the real one than the gap without."], "caution": "Some of these results are doubtful; see the notes after them.", "values": {"net_doping_per_cm3": [1e+18, 1e+19, 1e+20, 1e+21], "seebeck_coefficient_microvolt_per_K": {"300 K": [319, 162, 83, 29], "600 K": [133, 278, 152, 59], "900 K": [69, 215, 205, 87]}, "seebeck_coefficient_with_scattering_by_density_of_states_microvolt_per_K": {"300 K": [224, 66, 22, 4], "600 K": [-79, 130, 54, 12], "900 K": [-69, 8, 84, 22]}, "seebeck_coefficient_by_axis_microvolt_per_K": {"a": {"300 K": [358, 195, 90, 28], "600 K": [144, 304, 160, 56], "900 K": [67, 224, 210, 83]}, "c": {"300 K": [294, 133, 70, 31], "600 K": [121, 246, 139, 63], "900 K": [72, 201, 196, 94]}}, "conductivity_over_relaxation_time_1e18_per_ohm_m_s": {"300 K": [0.1, 0.85, 5.7, 42], "600 K": [0.18, 0.69, 5.5, 41], "900 K": [0.71, 0.91, 5.2, 39]}, "conductivity_over_relaxation_time_by_axis_1e18_per_ohm_m_s": {"a": {"300 K": [0.061, 0.59, 5.5, 40], "600 K": [0.15, 0.57, 5.2, 39], "900 K": [0.63, 0.81, 4.9, 38]}, "c": {"300 K": [0.19, 1.4, 6.3, 45], "600 K": [0.25, 0.92, 6.1, 44], "900 K": [0.86, 1.1, 5.7, 43]}}, "undoped_seebeck_coefficient_microvolt_per_K": {"300 K": -100, "600 K": -17, "900 K": 46}, "undoped_seebeck_coefficient_with_scattering_by_density_of_states_microvolt_per_K": {"300 K": -274, "600 K": -144, "900 K": -76}, "undoped_seebeck_coefficient_by_axis_microvolt_per_K": {"a": {"300 K": -172, "600 K": -16, "900 K": 43}, "c": {"300 K": -36, "600 K": -17, "900 K": 52}}, "undoped_conductivity_over_relaxation_time_1e18_per_ohm_m_s": {"300 K": 0.0074, "600 K": 0.17, "900 K": 0.7}, "undoped_conductivity_over_relaxation_time_by_axis_1e18_per_ohm_m_s": {"a": {"300 K": 0.0053, "600 K": 0.14, "900 K": 0.63}, "c": {"300 K": 0.012, "600 K": 0.24, "900 K": 0.85}}, "undoped_carriers_of_each_sign_per_cm3": {"300 K": 2.5e+16, "600 K": 1e+18, "900 K": 6.3e+18}, "fermi_level_below_the_valence_band_top_eV": {"300 K": [-0.03, 0.04, 0.17, 0.47], "600 K": [-0.11, -0.02, 0.15, 0.45], "900 K": [-0.13, -0.08, 0.1, 0.44]}, "conductivity_mass_in_electron_masses": {"300 K": [0.27, 0.33, 0.49, 0.67], "600 K": [0.4, 0.42, 0.51, 0.69], "900 K": [0.49, 0.5, 0.55, 0.71]}, "seebeck_mass_in_electron_masses": {"300 K": [0.26, 0.32, 0.62, 0.96], "600 K": [0.44, 0.47, 0.67, 1.0], "900 K": [0.62, 0.63, 0.74, 1.0]}, "highest_power_factor_over_relaxation_time_1e10_W_per_m_K2_s": {"300 K": 4.6, "600 K": 15, "900 K": 30}, "doping_at_that_power_factor_per_cm3": {"300 K": 3e+20, "600 K": 3e+20, "900 K": 6e+20}, "seebeck_coefficient_at_that_power_factor_microvolt_per_K": {"300 K": 58, "600 K": 96, "900 K": 108}, "with_a_coefficient_of_at_least_100_microvolt_per_K": {"highest_power_factor_over_relaxation_time_1e10_W_per_m_K2_s": {"300 K": 3.2, "600 K": 15}, "doping_at_that_power_factor_per_cm3": {"300 K": 5e+19, "600 K": 3e+20}, "seebeck_coefficient_at_that_power_factor_microvolt_per_K": {"300 K": 101, "600 K": 101}}, "gap_of_these_bands_eV": 0.22}, "structure": {"cell": {"a": 6.346, "c": 12.727}, "sites": [["Mg", "4a", 0, 0, 0], ["Zr", "4b", 0, 0, 0.5], ["Pt", "8d", 0.2608, 0.25, 0.125], ["Sb", "8c", 0, 0, 0.245]], "relaxed_in": "r²SCAN", "starting_structure": "a calculated one from the Open Quantum Materials Database"}, "ground_state": {"method": "r²SCAN", "program": "dft", "energy_above_hull_meV_per_atom": 0, "magnetic_order": "none"}, "notes_on_the_results": {"notes": ["The undoped crystal's own electrons and holes change the coefficient by 10 μV/K or more up to 10¹⁹ per cm³ at 600 K and up to 10¹⁹ at 900 K, and the second set's often at heavier doping and lower temperature too. Those values hang on the gap, and on giving electrons and holes the same relaxation time. HSE06 gives these bands a gap of 0.46 eV.", "The bands have a gap of 0.22 eV, against a gap of 0.35 eV without spin–orbit coupling.", "Within 0.3 eV of their top, the valence bands have maxima at Γ (one valley) and at Γ (one valley, 0.18 eV lower).", "The undoped values hang on the gap, and the coefficient above all on the assumption that electrons and holes have the same relaxation time. At 900 K the two sets disagree even in its sign, so the bands alone don't settle it. At 300 K they hold only for a perfect crystal, since a real one's defects can outnumber so few carriers.", "The highest power factor is sought among the dopings of 10¹⁷ to 10²¹ per cm³ that give the coefficient the carriers' own sign, and leave the Fermi level within 0.5 eV of the gap. At 300 and 600 K its coefficient is under 100 μV/K in size, so the carriers' own conduction of heat would leave a poor thermoelectric.", "The remaining notes are on the crystal's structure and ground state.", "Without spin–orbit coupling, a narrow gap in r²SCAN of a compound of Sb, Te, Hg or Tl can be too wide as well as too narrow."]}, "run_times": {"this_property": ["r²SCAN+SOC single point with band energies, 4 runs (12 atoms, 75 k-points): from 18 s (bands at 13 k-points) to 45 s (bands at 60 k-points) on 16 vCPUs (AMD EPYC), summing to 2.0 min.", "BoltzTraP2, band interpolation and Boltzmann transport (12 atoms, 18 bands, 107 irreducible k-points): 10 s on 4 vCPUs (Intel Xeon).", "BoltzTraP2, band interpolation and search for valleys (12 atoms, 18 bands, 107 irreducible k-points): 8 s on 4 vCPUs (Intel Xeon).", "Together these used 33 vCPU-minutes."]}}